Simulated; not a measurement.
{"formula": "Zr2AgZn16", "space_group": "R3m", "property": "electric field gradients and quadrupole couplings", "method": {"name": "r²SCAN", "program": "dft", "known_error": "In our tests on 74 crystals, 83 quadrupole couplings of various elements lay typically 10% from the measured ones, and within 25% four times in five, though small ones can be far off."}, "notes": ["The gradients are for atoms at rest. Vzz is the tensor's principal value of largest size. A coupling is the size of eQVzz/h, for the isotope's tabulated quadrupole moment Q (Stone, IAEA, INDC(NDS)-0833, 2021). A site's number counts its element's sites in the structure's order."], "caution": "Some of these results are doubtful; see the notes after them.", "structure": {"cell": {"a": 8.739, "c": 12.788}, "sites": [["Zr", "3a", 0, 0, 0], ["Zr", "3a", 0, 0, 0.3233], ["Ag", "3a", 0, 0, 0.5647], ["Zn", "3a", 0, 0, 0.7713], ["Zn", "9b", 0.161, 0.839, 0.1475], ["Zn", "9b", 0.1678, 0.8322, 0.4962], ["Zn", "9b", 0.1729, 0.8271, 0.8449], ["Zn", "18c", 0.0316, 0.3646, 0.3294]], "relaxed_in": "r²SCAN", "starting_structure": "a calculated one from the Alexandria database"}, "values": {"sites": {"Zr1": {"Vzz_1e21_V_per_m2": null}, "Zr2": {"Vzz_1e21_V_per_m2": 0.82, "asymmetry": 0.0, "isotope": "91Zr", "quadrupole_coupling_size_MHz": 3.5, "highest_NQR_line_MHz": 1.05}, "Ag": {"Vzz_1e21_V_per_m2": -1.69, "asymmetry": 0.0}, "Zn1": {"Vzz_1e21_V_per_m2": -2.69, "asymmetry": 0.0, "Vzz_axis": "along c (along its bonds to Ag and Zr)", "isotope": "67Zn", "quadrupole_coupling_size_MHz": 7.93, "highest_NQR_line_MHz": 2.38}, "Zn2": {"Vzz_1e21_V_per_m2": 1.75, "asymmetry": 0.29, "Vzz_axis": "along c", "isotope": "67Zn", "quadrupole_coupling_size_MHz": 5.16, "highest_NQR_line_MHz": 1.52}, "Zn3": {"Vzz_1e21_V_per_m2": -0.54, "asymmetry": 0.23, "Vzz_axis": "at 32° to its shortest bond (to Zn)", "isotope": "67Zn", "quadrupole_coupling_size_MHz": 1.58, "highest_NQR_line_MHz": 0.469}, "Zn4": {"Vzz_1e21_V_per_m2": 1.68, "asymmetry": 0.43, "Vzz_axis": "along c", "isotope": "67Zn", "quadrupole_coupling_size_MHz": 4.96, "highest_NQR_line_MHz": 1.44}, "Zn5": {"Vzz_1e21_V_per_m2": -2.75, "asymmetry": 0.81, "Vzz_axis": "at 43° to its shortest bond (to Zn)", "isotope": "67Zn", "quadrupole_coupling_size_MHz": 8.1, "highest_NQR_line_MHz": 2.21}}}, "ground_state": {"method": "r²SCAN", "program": "dft", "energy_above_hull_meV_per_atom": 4, "magnetic_order": "none"}, "notes_on_the_results": {"notes": ["In 10²¹ V/m², Vzz comes out as +0.05 (asymmetry 0.00) at Zr1. That isn't given as a value, since it changes much with the k-points.", "At Zn3, a coarser mesh of k-points changes the gradient by 14%.", "At Zr2 and Ag, a coarser mesh of k-points may change the gradient by up to a quarter, or by 0.04 × 10²¹ V/m² where it is small.", "Where the asymmetry is near 1, Vzz's sign and axis say little."]}, "run_times": {"this_property": ["r²SCAN single point with electric field gradients, 2 runs (19 atoms): 26 s (400 k-points) and 56 s (864 k-points) on 16 vCPUs."]}}